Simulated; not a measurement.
{"material": "amorphous BeHfO₃ on GaN", "family": "amorphous insulators on GaN and silicon carbide", "design": {"channel": "GaN", "host": "Be", "guest": "Hf", "share": 0.5, "nitrogen": 0}, "what": "band alignment of amorphous BeHfO₃ on GaN(0001)", "method": "The line-up is the mean of 10 stacks in r²SCAN, and the insulator's edges are the median of 6 vibrating cells in dielectric-dependent PBE0. All were quenched with the learned potential PET-MAD. The channel's edges are HSE06's, with spin–orbit coupling. The code is our DFT code, but for the channel's lattice and spin–orbit shift and the permittivity, which are VASP's. The interfaces are abrupt, with no interlayer. A stack has a gap if r²SCAN gives it over 0.3 eV at its one k-point. The others are averaged in, and the barriers are unsound if they are the majority. The optical permittivity is from r²SCAN in VASP.", "check_against_measurements": {"summary": "Barriers for holes were compared with 18 photoemission values from three groups, mostly of simple oxides on GaN. A change of insulator within one group's values was 0.63 eV off, against 1.03 eV for predicting no change, but among the metal oxides alone it was hardly better than predicting no change. Barriers for electrons failed the same check (1.6 eV off, no better than no change), and oxynitrides, the interface's own dipole and the other properties are unchecked.", "properties": {"barrier for holes": {"bar": "missed, with an error in a change of 0.63 eV, where 0.5 was allowed and predicting no change gives 1.03", "least_change_taken_as_resolved": "0.65 eV"}}, "failed": {"barrier for electrons": "an error in a change of 1.63 eV, against a bar of 0.50 and 1.60 for predicting no change"}}, "known_limit": "Against 12 measured cases on GaN and SiC, ten of this method's conduction edges were within about 0.8 eV, as often high as low. MgO's was about 3 eV too low, and that of an oxide of Al and Ti 1.5 eV too high. So a change in the barrier for electrons between insulators was no better than predicting none.", "caveats": ["By our own rule, a cell is partly crystallised if its cations' strongest Bragg peak is over half a perfect crystal's. Glassy ones have 0.15 to 0.4 of it, and some lie between.", "The hybrid's gaps of these glasses can miss those of real films by about 2 eV either way. Silica's is 9.9 eV against a measured 8.9 (Afanas'ev and Stesmans, 2000), and MgO's barriers on GaN are 2.3 eV for holes and 0.1 for electrons, against a measured 1.2 and 2.8 (Supardan and colleagues, 2019)."], "against_photoemission": "This very pair wasn't compared. In the check's HfO₂ on GaN, the barrier for holes is 0.31 eV above the median of 2 series of measurements (whose values span 1.3 eV). This design may miss by another amount.", "percent_of_stacks_with_a_gap": 100.0, "channel_gap_ev": 3.154, "values": {"electron_barrier_ev": 2.216, "hole_barrier_ev": 1.175, "insulator_gap_ev": 6.545, "density_g_cm3": 7.036, "optical_permittivity": 3.651}, "standard_errors_of_sampling": {"electron_barrier_ev": 0.135, "hole_barrier_ev": 0.143, "insulator_gap_ev": 0.075, "density_g_cm3": 0.082, "optical_permittivity": 0.046}, "partly_crystallised_but_counted_with_the_rest": {"stacks": "0 of 10", "cells_of_the_glass": "0 of 6"}, "definitions": "The barrier for holes is the channel's valence edge less the insulator's, and that for electrons is the insulator's conduction edge less the channel's. By our own rule, the glass's valence edge passes over one filled level for every 20 anions, which in oxides usually puts it 0.2 to 0.7 eV under the highest, and with nitrogen can put it further. Its conduction edge passes over up to as many empty levels that are spread over fewer than ten atoms.", "run_times": ["r²SCAN and HSE06 on the channel's crystal in our DFT code (4 atoms): 11 s on 16 vCPUs (Intel Xeon).", "melt, quench and vibrations of the glass with PET-MAD, 6 runs (115 atoms): 3,082 to 3,896 s each on 4 vCPUs (AMD EPYC).", "r²SCAN relaxation of the glass in our DFT code, 6 runs (115 atoms): 161 to 520 s each on 16 vCPUs (AMD EPYC, Intel Xeon).", "levels of the glass in our DFT code, once with HSE06 and twice with dielectric-dependent PBE0, 6 runs (115 atoms): 367 to 739 s each on 16 vCPUs (AMD EPYC, Intel Xeon).", "melt and quench of the insulator on the channel with PET-MAD, 10 runs (297 atoms): 761 to 1,941 s each on 16 vCPUs (AMD EPYC, Intel Xeon).", "r²SCAN relaxation of the stack in our DFT code, 10 runs (387 atoms): 468 to 1,566 s each on 16 vCPUs (AMD EPYC, Intel Xeon)."]}